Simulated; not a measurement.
{"formula": "Fe3At8", "space_group": "C2/m", "property": "orbital make-up of the electronic states", "method": {"name": "r²SCAN+rVV10, with Löwdin's projections of the states", "program": "our DFT code", "known_error": "In our tests on 61 crystals, our DFT code and VASP agreed within 0.05 eV on a centre and 1 point on a share nine times in ten, but another choice of orbitals often changes a share by 10 to 60% of itself, and typically moves a centre by 0.1 eV, or by 0.3 for an early metal's d and 0.7 for a metal's p."}, "notes": ["Our DFT code projects the states on free atoms' orbitals, made orthogonal by Löwdin's method, and our own script averages over energy, so counts and shares are approximate.", "A shell's centre is the mean energy of the middle 80% of its filled states, over all its element's atoms, and its marks are the means around their 10% and 90% points. Its count includes its share of the bonds, so a formally empty shell has one too.", "Energies are from the valence-band top, and states are counted down to −12 eV, or −17 for At 6p. A shell may have gaps between its marks, so its centre is a mean and needn't be a level. Weight in a distant band can pull a mark far out, and the centre too.", "The shares of the highest filled and the lowest empty state are means over any states that are degenerate with them. Those within 0.3 eV can differ, since a flatter band nearby can outweigh that state.", "The rest of the states lies in shells that aren't named, such as most elements' outer s, or in no orbital, as between the atoms. Most metals' empty p shells aren't projected on, so their neighbours' counts and shares take in part of that weight.", "These states are calculated without spin–orbit coupling, which would split At 6p, and could mix or swap the make-up of the band edges.", "The remaining notes are on the crystal's structure and ground state.", "Nearly all the compounds of At from which the hull is built are copies of like elements' compounds, so a missing competing phase is likelier than usual.", "The ground state's band edges weren't searched for again with spin–orbit coupling, so its gap with that may be too wide. The ground state's two gaps alone don't show whether spin–orbit coupling has inverted the bands.", "Without a U, the gap in r²SCAN+rVV10 of a compound with moments on an open d shell can be several times too narrow.", "With spin–orbit coupling a gap in r²SCAN+rVV10 is usually too narrow, unless the bands are inverted, so it needn't be nearer the real one than the gap without.", "r²SCAN+rVV10 can choose the wrong magnetic order, or give one to a crystal that really has none."], "structure": {"cell": {"a": 14.423, "b": 8.74, "c": 6.86, "beta": 90.92}, "sites": [["Fe", "2a", 0, 0, 0], ["Fe", "4i", 0.1679, 0, 0.6257], ["At", "4i", 0.1697, 0, 0.2389], ["At", "4i", 0.3408, 0, 0.7333], ["At", "8j", 0.0797, 0.2418, 0.7647]], "relaxed_in": "r²SCAN+rVV10", "starting_structure": "a guess, made by putting other elements into another crystal's structure, with its cell estimated from like compounds, by learned potentials and a fit to DFT's volumes"}, "values": {"filled_shells": {"Fe 3d": {"electrons_per_atom": 6.3, "centre_eV": -3.62, "lower_mark_eV": -4.6, "upper_mark_eV": -0.8}, "At 6p": {"electrons_per_atom": 5.3, "centre_eV": -1.91, "lower_mark_eV": -4.0, "upper_mark_eV": -0.5}}, "shares_within_0.3_eV_of_the_valence_band_top_percent": {"At 6p": 62, "Fe 3d": 36, "the rest": 2}, "shares_within_0.3_eV_of_the_conduction_band_bottom_percent": {"Fe 3d": 79, "At 6p": 18, "the rest": 3}, "shares_of_the_highest_filled_state_percent": {"At 6p": 89, "Fe 3d": 10}, "shares_of_the_lowest_empty_state_percent": {"Fe 3d": 91, "At 6p": 6, "the rest": 3}}, "ground_state": {"method": "r²SCAN+rVV10", "program": "our DFT code", "energy_above_hull_meV_per_atom": 12, "magnetic_order": "antiferromagnetic"}, "notes_on_the_results": {"notes": ["The remaining notes are on the crystal's structure and ground state.", "r²SCAN puts the magnetic metals Cr, Fe and Co too low in energy beside many of their compounds, so one that has been made can seem unstable, most of all where that element is among its competing phases. Spin–orbit coupling, left out unless a result names it, is strong in At. In our r²SCAN tests it raised four astatides' formation energies by 0.2 eV per At atom, lowered KAtF₄'s by as much, and narrowed the astatides' gaps by up to 0.9 eV."]}, "run_times": {"this_property": ["Our DFT code, r²SCAN+rVV10 single point with density of states (22 atoms, 4×4×4 k-mesh, 8×8×8 k-mesh for the density of states, spin-polarised): 9.3 min on 16 vCPUs (Intel Xeon)."]}}